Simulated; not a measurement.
{"formula": "Zr2AtCl5", "space_group": "Amm2", "property": "relaxed structure and formation energy", "method": {"name": "r²SCAN+rVV10", "program": "our DFT code", "known_error": "On crystals of molecules or chains in our tests, it missed measured formation enthalpies by 0.07 eV per atom and volumes by 3% on average."}, "notes": ["A learned potential took the relaxation's first steps, and DFT finished it. No distortion of lower symmetry was looked for, except any that an order of spins or orbitals brings, so the crystal may be unstable against one.", "The values with spin–orbit coupling rest on a further run, with no atom moved. All the others leave it out. In our tests on six compounds, our DFT code and VASP differed by 0.01 eV per atom on average in the coupling's effect on the formation energy.", "The hull is built from a list of measured and predicted phases of these elements, in the same method. Most of those were relaxed by a learned potential and then loosely by DFT, which in a few left the potential's cell as it was.", "A label such as Cl1 counts that element's sites, in the structure's order.", "Our list of phases has no other structure of this formula, so none was compared.", "Nearly all the compounds of At from which the hull is built are copies of like elements' compounds, so a missing competing phase is likelier than usual.", "Spin–orbit coupling, left out unless a result names it, is strong in At. In our r²SCAN tests it raised four astatides' formation energies by 0.2 eV per At atom, lowered KAtF₄'s by as much, and narrowed the astatides' gaps by up to 0.9 eV.", "Astatine has no stable isotope, so this crystal is radioactive."], "caution": "Some of these results are doubtful; see the notes after them.", "structure": {"cell": {"a": 6.124, "b": 11.11, "c": 7.008}, "sites": [["Zr", "4c", 0.2613, 0, 0], ["At", "2a", 0, 0, 0.3601], ["Cl", "2b", 0.5, 0, 0.7016], ["Cl", "4d", 0, 0.1543, 0.8505], ["Cl", "4e", 0.5, 0.167, 0.1298]], "relaxed_in": "r²SCAN+rVV10", "before_relaxation": {"source": "a guess, made by putting other elements into another crystal's structure, with its cell estimated from like compounds, by learned potentials and a fit to DFT's volumes", "space_group": "Amm2", "cell": {"a": 6.135, "b": 11.683, "c": 7.266}, "sites": [["Zr", "4c", 0.2573, 0, 0], ["At", "2a", 0, 0, 0.3567], ["Cl", "2b", 0.5, 0, 0.7164], ["Cl", "4d", 0, 0.1491, 0.8607], ["Cl", "4e", 0.5, 0.1573, 0.1303]]}}, "values": {"formation_energy_eV_per_atom": -1.885, "energy_above_hull_meV_per_atom": 18, "band_gap_eV": 0.3, "gap_is_direct": false, "least_direct_gap_eV": 0.48, "density_g_per_cm3": 3.97, "volume_Å3_per_atom": 29.8, "magnetic_order": "none", "formation_energy_with_spin_orbit_eV_per_atom": -1.862, "band_gap_with_spin_orbit_eV": 0.28, "least_direct_gap_with_spin_orbit_eV": 0.45, "dimensions_of_bonding": 1, "is_polar": true, "nearest_neighbours_Å": {"Zr–Cl": 2.53, "Zr–At": 2.99}, "neighbours": {"Zr": "5 Cl (2 at 2.53, 1 at 2.55 and 2 at 2.57 Å), 2 Zr at 2.92 and 3.20 Å and 1 At at 2.99 Å [ZrCl₅At octahedron, angles 84 to 94°]", "At": "2 Zr at 2.99 Å (65° apart)", "Cl1": "2 Zr at 2.55 Å (70° apart)", "Cl2": "2 Zr at 2.57 Å (77° apart)", "Cl3": "2 Zr at 2.53 Å (71° apart)"}, "lowest_mixture_of_other_formulas": [{"formula": "ZrCl4", "space_group": "P2/c", "share_of_atoms": 0.521, "formation_energy_eV_per_atom": -2.161, "structure_is_from": "the Materials Project"}, {"formula": "ZrCl2", "space_group": "R3m", "share_of_atoms": 0.312, "formation_energy_eV_per_atom": -2.04, "structure_is_from": "the Materials Project"}, {"formula": "ZrAt3", "space_group": "Pmmn", "share_of_atoms": 0.167, "formation_energy_eV_per_atom": -0.836, "structure_is_by_analogy": true}], "energy_above_that_mixture_meV_per_atom": 18}, "notes_on_the_results": {"notes": ["With a gap as narrow as this crystal's, r²SCAN+rVV10 can put the wrong valley lowest, as it does in Ge.", "Through its 5 Cl, Zr shares a face with 1 Zr, and an edge with 1 Zr. That count leaves out At.", "The strongest bonds, judged by their lengths, form chains, and the shortest contact between those is Cl–Cl at 3.73 Å.", "The formation energy is relative to ω-Zr (lower in r²SCAN+rVV10 than its usual form), solid At₂ (a calculated form, as the solid has never been made) and Cl₂ molecules.", "The relaxed crystal is itself among the listed phases, one built by analogy with a form of Zr₂ICl₅.", "No lower state came from starting with parallel or opposed spins.", "The band gap is indirect, from the zone-boundary point k = (0.5, 0.5, 0.5) to the zone-boundary point k = (0, 0.5, 0.5). The least direct gap lies at the zone-boundary point k = (0.5, 0.5, 0.5). Here k is in the reciprocal axes of the conventional cell.", "Spin–orbit coupling changes the gap by at most a third, and on average narrows the direct gaps by under a third of the least one, so the bands are taken not to be inverted by it.", "In r²SCAN+rVV10, a gap as narrow as this crystal's is often half the real one, or less."]}, "run_times": {"relaxation_and_ground_state": ["The learned potential PET-MAD, first guess at the structure, which DFT may not use (8 atoms): 11 s on 4 vCPUs (AMD EPYC).", "Our DFT code, r²SCAN+rVV10 single point, 6 runs (8 atoms): from 13 s (48 k-points, light settings) to 74 s (48 k-points, spin-polarised, light settings) on 4 vCPUs (Intel Xeon), summing to 3.8 min.", "Our DFT code, r²SCAN+rVV10 relaxation, 4 runs (8 atoms): from 35 s (96 k-points, 2 steps) to 13 min (150 k-points, spin-polarised, 21 steps) on 16 vCPUs (Intel Xeon), summing to 25 min.", "Our DFT code, r²SCAN+rVV10 single point with band energies (8 atoms, 90 k-points, bands at 115 k-points): 18 s on 16 vCPUs (Intel Xeon).", "Our DFT code, r²SCAN+rVV10 single point with band energies (8 atoms, 90 k-points, bands at 40 k-points): 40 s on 4 vCPUs (Intel Xeon).", "Our DFT code, r²SCAN+rVV10+SOC single point with band energies, 2 runs (8 atoms, 48 k-points): 22 s (bands at 11 k-points) and 4.5 min (with a search for the band edges over many further k-points) on 16 vCPUs.", "Together these used 8.5 vCPU-hours."]}}